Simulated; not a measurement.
{"formula": "Ta2Ni3Zn", "space_group": "P6_3/mmc", "property": "Bader charges", "method": {"name": "r²SCAN, with Bader's analysis of the density", "program": "our DFT code", "known_error": "In our tests on over 100 crystals, our DFT code's and VASP's mean charges of an element differed by 0.01 e in the median, and by about 0.3 e at most, in perchlorates, where our DFT code's match a calculation with all the electrons."}, "notes": ["A Bader charge is not an oxidation state: in a salt it's usually smaller, and in an alloy it also counts how the atoms share the space.", "Our own script averages the atoms' charges, and gives any maximum of the density on a bond between two like atoms of a non-metal or metalloid to those atoms.", "Electrons between the atoms, as in an electride, count as an atom's unless the density has a maximum there.", "The values leave out spin–orbit coupling.", "The remaining notes are on the crystal's structure and ground state.", "The magnetic orders were compared without spin–orbit coupling, which is strong on Ta, and can change which is lowest."], "caution": "The crystal's structure or ground state is in some doubt; see the notes after the results.", "values": {"mean_charges_e": {"Ta": 0.92, "Ni": -0.56, "Zn": -0.16}, "mean_basin_volumes_Å3": {"Ta": 15.0, "Ni": 12.3, "Zn": 11.6}}, "structure": {"cell": {"a": 4.842, "c": 7.731}, "sites": [["Ta", "4f", "1/3", "2/3", 0.0618], ["Ni", "6h", 0.8289, 0.6578, 0.25], ["Zn", "2a", 0, 0, 0]], "relaxed_in": "r²SCAN", "starting_structure": "a calculated one from the Alexandria database"}, "ground_state": {"method": "r²SCAN", "program": "our DFT code", "energy_above_hull_meV_per_atom": 68, "magnetic_order": "ferromagnetic", "kind_of_order_is_decided_in_this_method": false}, "notes_on_the_results": {"notes": ["The remaining notes are on the crystal's structure and ground state.", "The magnetic order is undecided, since the lowest states are too close to rank with confidence. DFT often gives a metal weak moments that the real one lacks, so this one's may not be real."]}, "run_times": {"this_property": ["Our DFT code, r²SCAN single point with Bader charges (12 atoms, 700 k-points, spin-polarised): 28 s on 16 vCPUs (AMD EPYC)."]}}